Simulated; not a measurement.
{"formula": "EuHfO3", "space_group": "Imma", "property": "magnetic ground state among collinear orders", "method": {"name": "r²SCAN", "program": "dft", "known_error": "On compounds whose moments are Eu's in our tests, it told rightly whether a magnet has a net moment or is an antiferromagnet in 40 of 65, gave a net moment to 25 of the 51 antiferromagnets, and gave moments to all 6 that have no magnetic order. Its competing phases and elements may have used any of our builds. Put on one zero, their energies agreed within 0.13 meV per atom in nine of ten, but about one magnetic run in fifty ended in another state."}, "notes": ["The moments are spins alone, and a site's is that within a sphere whose radius is about 0.4 of its atom's shortest bond.", "The values with spin–orbit coupling rest on a further run, with no atom moved and the spins started along c. All the others leave it out.", "r²SCAN can make the volume of a compound of divalent Eu 5% too small.", "r²SCAN puts europium's filled 4f states too high, so the real gap may be much wider than r²SCAN's.", "The ground state's two gaps alone don't show whether spin–orbit coupling has inverted the bands.", "With spin–orbit coupling a gap in r²SCAN is usually too narrow, unless the bands are inverted, so it needn't be nearer the real one than the gap without."], "caution": "Some of these results are doubtful; see the notes after them.", "structure": {"cell": {"a": 5.771, "b": 8.107, "c": 5.796}, "sites": [["Eu", "4e", 0, 0.25, 0.4871], ["Hf", "4a", 0, 0, 0], ["O", "4e", 0, 0.25, 0.9144], ["O", "8g", 0.25, 0.0474, 0.25]], "relaxed_in": "r²SCAN", "starting_structure": "a calculated one from the Open Quantum Materials Database"}, "values": {"magnetic_order": "ferromagnetic", "kind_of_order_is_decided_in_this_method": false, "net_moment_μB_per_formula_unit": 7.0, "magnetisation_T": 1.2, "site_moments_μB": {"Eu": 6.72}, "with_spin_orbit": {"sizes_of_spin_moments_μB": {"Eu": 6.69}, "net_spin_moment_μB_per_formula_unit": 6.98}, "without_it_on_the_same_k_points": {"sizes_of_spin_moments_μB": {"Eu": 6.72}, "net_spin_moment_μB_per_formula_unit": 7.0}, "list_of_orders": [{"order": "parallel spins", "energy_meV_per_magnetic_atom": 0}, {"order": "spins opposed in all of the Eu–Eu pairs at 3.98 Å, all at 4.06 Å and none at 5.76 Å", "energy_meV_per_magnetic_atom": 1.0}, {"order": "spins opposed in half of the Eu–Eu pairs at 3.98 Å, none at 4.06 Å and 3/5 at 5.76 Å", "energy_meV_per_magnetic_atom": 2.2}, {"order": "spins opposed in half of the Eu–Eu pairs at 3.98 Å, half at 4.06 Å and 3/5 at 5.76 Å", "energy_meV_per_magnetic_atom": 2.4}]}, "ground_state": {"method": "r²SCAN", "program": "dft", "energy_above_hull_meV_per_atom": 6}, "notes_on_the_results": {"notes": ["By their coarse meshes of k-points, the list's energies can be several meV off.", "The crystal lies 6 meV per atom above another structure of this formula, one built by analogy with a form of SrHfO₃, in space group Pnma.", "The magnetic order is undecided, since the lowest states are too close to rank with confidence. One of them has opposed spins and no net moment, and the values are for another. The pairs that O bridges at over 140° are Eu–O–Eu at 5.76 Å (158 to 170°).", "This is the lowest state found from ten collinear starts. The list's distances and energies, per Eu, are from rougher runs with fewer k-points, on the structure relaxed from parallel spins. With the full k-points, and relaxed only where that promised a gain, the best other state lies 1.0 meV per Eu higher. The gap depends on the order: in r²SCAN and on the same k-points, another state, with opposed spins and no net moment, has a gap that is 0.13 eV wider. The list leaves out further states, from +2.6 up."]}}